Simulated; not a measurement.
{"formula": "Bi4MnS7", "space_group": "C2/m", "property": "phonon spectrum", "method": {"name": "harmonic phonons by finite displacements in r²SCAN+rVV10", "program": "Our DFT code for the forces and phonopy 4.13 for the interpolation, with our own scripts for the force constants and sums", "known_error": "In our tests of r²SCAN, 11 of 136 crystals with a measured structure had an imaginary mode, and in 7 crystals whose lowest mode was at 20i to 73i cm⁻¹, VASP's lay within 9 cm⁻¹ of it."}, "notes": ["The force constants are from frozen waves at 8 distinct wavevectors, on a superlattice that is at least 7 Å across. One further wave was calculated apart, and the interpolation doesn't use it.", "Its magnetic state has less symmetry than its space group, as has any distortion that comes with it, which can split modes, and where it makes two kinds of one named point, the softer is listed.", "The LO–TO splitting is from Born charges and ε∞ found by perturbation theory in our DFT code with PBEsol+U, on the crystal as relaxed in PBEsol+U, with a U of 3.9 eV on Mn, so the longitudinal modes and the highest frequency are less sure than the rest.", "The optical frequencies at Γ are without the shift of the longitudinal modes.", "Wavevectors q are in the reciprocal axes of the conventional cell.", "The vibrations are calculated without spin–orbit coupling, which can shift them with such heavy atoms.", "The remaining notes are on the crystal's structure and ground state.", "The ground state's two gaps alone don't show whether spin–orbit coupling has inverted the bands.", "Without spin–orbit coupling, the gap in r²SCAN+rVV10 of a compound of Pb, Bi or Po can be far wider than the real one, as it is in PbTe and Bi₂Te₃.", "With spin–orbit coupling a gap in r²SCAN+rVV10 is usually too narrow, unless the bands are inverted, so it needn't be nearer the real one than the gap without.", "r²SCAN+rVV10 can choose the wrong magnetic order, or give one to a crystal that really has none."], "caution": "Some of these results are doubtful; see the notes after them.", "structure": {"cell": {"a": 12.802, "b": 3.957, "c": 11.845, "beta": 104.8}, "sites": [["Bi", "4i", 0.1198, 0, 0.4233], ["Bi", "4i", 0.3171, 0, 0.1624], ["Mn", "2a", 0, 0, 0], ["S", "2d", 0, 0.5, 0.5], ["S", "4i", 0.0314, 0, 0.8041], ["S", "4i", 0.2566, 0, 0.6438], ["S", "4i", 0.3517, 0, 0.9525]], "relaxed_in": "r²SCAN+rVV10", "starting_structure": "a calculated one from the Alexandria database"}, "values": {"has_imaginary_modes": null, "highest_frequency_cm-1": 311, "optical_frequencies_at_gamma_cm-1": [24, 28, 32, 47, 57, 64, 67, 70, 82, 86, 86, 103, 106, 111, 118, 160, 171, 177, 181, 192, 194, 205, 209, 219, 239, 250, 250, 259, 271, 277, 285, 294, 296], "highest_longitudinal_frequency_at_gamma_cm-1": 308, "frequencies_at_zone_boundary_cm-1": {"q = (1, 0, 0)": [9, 27, 33, 34, 39, 46, 49, 53, 54, 67, 68, 80, 86, 97, 119, 119, 127, 152, 171, 181, 185, 187, 187, 206, 211, 214, 220, 225, 249, 260, 268, 274, 274, 285, 296, 305], "q = (0, 0, 1/2)": [17, 20, 22, 28, 31, 42, 42, 53, 64, 70, 70, 82, 87, 88, 102, 104, 113, 123, 157, 172, 178, 183, 191, 192, 208, 220, 239, 248, 250, 257, 261, 270, 280, 286, 295, 311], "q = (1, 0, 1/2)": [22, 28, 32, 35, 37, 45, 47, 53, 53, 62, 67, 77, 91, 96, 114, 122, 132, 151, 165, 181, 187, 189, 195, 206, 210, 211, 211, 240, 244, 249, 270, 274, 276, 286, 301, 301], "q = (1/2, 1/2, 1/2)": [32, 45, 46, 50, 54, 58, 61, 61, 70, 70, 80, 91, 100, 113, 120, 122, 134, 144, 159, 171, 178, 183, 207, 211, 216, 217, 220, 233, 242, 242, 246, 268, 268, 274, 279, 298], "q = (1/2, 1/2, 0)": [32, 44, 46, 51, 55, 58, 61, 63, 66, 72, 80, 92, 99, 113, 114, 132, 132, 144, 164, 171, 180, 182, 208, 211, 215, 216, 219, 235, 238, 242, 246, 262, 272, 279, 280, 294]}, "dispersion_cm-1": {"(ζ, 0, 0)": {"ζ = 0": [0, 0, 0, 24, 28, 32, 47, 57, 64, 70, 82, 82, 86, 86, 104, 106, 118, 139, 171, 177, 180, 192, 194, 205, 209, 219, 228, 239, 250, 259, 264, 271, 281, 285, 295, 298], "ζ = 1/2*": [18, 19, 27, 35, 38, 41, 48, 52, 59, 68, 68, 75, 88, 107, 109, 116, 129, 146, 168, 170, 179, 186, 192, 207, 211, 216, 222, 225, 255, 255, 270, 274, 278, 284, 297, 302], "ζ = 1": [9, 27, 33, 34, 39, 46, 49, 53, 54, 67, 68, 80, 86, 97, 119, 119, 127, 152, 171, 181, 185, 187, 187, 206, 211, 214, 220, 225, 249, 260, 268, 274, 274, 285, 296, 305]}, "(0, ζ, 0)": {"ζ = 0": [0, 0, 0, 26, 28, 32, 47, 57, 64, 67, 70, 82, 86, 103, 104, 111, 118, 160, 171, 177, 181, 192, 194, 205, 209, 215, 239, 239, 250, 259, 261, 271, 277, 285, 294, 296], "ζ = 1/2*": [34, 44, 48, 53, 53, 56, 62, 64, 70, 77, 83, 85, 94, 115, 119, 129, 148, 151, 157, 165, 184, 187, 195, 197, 209, 219, 224, 237, 237, 240, 246, 262, 274, 279, 284, 295], "ζ = 1": [9, 27, 33, 34, 39, 46, 49, 53, 54, 67, 68, 80, 86, 97, 119, 119, 127, 152, 171, 181, 185, 187, 187, 206, 211, 214, 220, 225, 249, 260, 268, 274, 274, 285, 296, 305]}, "(0, 0, ζ)": {"ζ = 0": [0, 0, 0, 24, 28, 32, 53, 57, 64, 70, 71, 82, 86, 86, 103, 106, 118, 123, 160, 171, 177, 182, 192, 194, 209, 219, 239, 249, 250, 257, 259, 271, 280, 285, 294, 308], "ζ = 1/4*": [10, 14, 23, 23, 30, 31, 50, 55, 64, 70, 71, 82, 86, 87, 103, 105, 116, 124, 158, 172, 177, 182, 191, 193, 209, 220, 239, 249, 250, 257, 260, 271, 280, 285, 295, 310], "ζ = 1/2": [17, 20, 22, 28, 31, 42, 42, 53, 64, 70, 70, 82, 87, 88, 102, 104, 113, 123, 157, 172, 178, 183, 191, 192, 208, 220, 239, 248, 250, 257, 261, 270, 280, 286, 295, 311]}}, "density_of_states": {"bin_width_cm-1": 20, "percent_of_modes": [2, 7, 10, 10, 7, 6, 3, 5, 6, 7, 8, 7, 6, 8, 5, 1], "percent_imaginary": 0.8}, "mean_frequency_cm-1": null, "zero_point_energy_meV_per_atom": null, "vibrational_entropy_J_per_K_mol_atoms": null, "isochoric_heat_capacity_J_per_K_mol_atoms": null}, "ground_state": {"method": "r²SCAN+rVV10", "program": "our DFT code", "energy_above_hull_meV_per_atom": 5, "magnetic_order": "antiferromagnetic"}, "notes_on_the_results": {"notes": ["It isn't settled whether any mode is imaginary. Although no mode is imaginary at the wavevectors that were calculated, the interpolation makes 0.8% of the modes between them imaginary, down to 36i cm⁻¹. Calculated directly at q = (1/4, 1/4, 0), where it gave 33i, the lowest mode is 30 cm⁻¹. At its other dips, calculated directly, the lowest mode is 27 cm⁻¹ at q = (5/6, 1/6, −2/3).", "The zone's boundary is listed only where a wave doubles the cell. The softest mode there has 59% of its kinetic energy on S and 34% on Bi. S moves furthest.", "The sums over the modes don't count as values, since they need every mode to be real, which is in doubt. With every imaginary mode, which is 0.8% of all, taken as a real one of the same size, the sums over the zone give a mean frequency of 153 cm⁻¹, a zero-point energy of 28.5 meV per atom, and at 298 K an entropy of 39.0 and a heat capacity of 23.5 J/(K·mol of atoms).", "The forces are those of its calculated antiferromagnetic order at 0 K.", "The dispersion's lines are in the reciprocal axes of the conventional cell, and run from Γ up to the wave that doubles the primitive cell. A point with * is interpolated, which is least sure for the lowest branches, and can make a real mode imaginary. At ζ = 0 the longitudinal modes have their shift for that direction. On a superlattice under 10 Å across, a low mode with * can be off by half or more, as one was in our test of HfVGe. The moments make some equivalent directions unlike. Each line is only one of those, and its indices don't say which. Here the interpolation may well make the lowest modes too soft.", "The remaining notes are on the crystal's structure and ground state.", "The crystal's relaxation began in space group Cm with 12 atoms in the primitive cell, and ended within 0.03 Å of the higher symmetry of space group C2/m."]}, "run_times": {"this_property": ["Our DFT code, r²SCAN+rVV10 single point, 217 runs (spin-polarised): from 13 s (24 atoms, 48 k-points) to 8.8 min (72 atoms, 18 k-points) on 16 vCPUs, summing to 5.7 h.", "Our DFT code, PBEsol+U single point, 2 runs (24 atoms, spin-polarised): 5 s (18 k-points) and 38 s (96 k-points) on 16 vCPUs.", "Our DFT code, PBEsol+U relaxation, 2 runs (24 atoms, spin-polarised): 24 s (32 k-points, 8 steps) and 41 s (90 k-points, 2 steps) on 16 vCPUs.", "Our DFT code, PBEsol+U single point with band energies, 3 runs (24 atoms, 90 k-points, spin-polarised): from 49 s (bands at 15 k-points) to 2.9 min (bands at 130 k-points) on 16 vCPUs (Intel Xeon), summing to 4.8 min.", "Our DFT code, PBEsol+U DFPT permittivity and Born charges with their ground state (24 atoms, 48 k-points, 90-point k-mesh for the density and further k-points of its own for the field's response, spin-polarised): 3.2 min on 32 vCPUs (AMD EPYC).", "phonopy, phonon spectrum and thermal properties from given force constants (12 atoms): 4 s on 4 vCPUs (AMD EPYC).", "phonopy, phonon density of states from given force constants (12 atoms): 3 s on 4 vCPUs (AMD EPYC).", "phonopy, phonon dispersion from given force constants (12 atoms): 2 s on 4 vCPUs (AMD EPYC).", "Together these used 94 vCPU-hours."]}}